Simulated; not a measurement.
{"formula": "Hf4Mn3Ni", "space_group": "P2/m", "property": "Bader charges", "method": {"name": "r²SCAN, with Bader's analysis of the density", "program": "our DFT code", "known_error": "In our tests on over 100 crystals, our DFT code's and VASP's mean charges of an element differed by 0.01 e in the median, and by about 0.3 e at most, in perchlorates, where our DFT code's match a calculation with all the electrons."}, "notes": ["Sites are numbered by element in the order of the structure's list, and are given only where an element's atoms differ by 0.05 e or more.", "A Bader charge is not an oxidation state: in a salt it's usually smaller, and in an alloy it also counts how the atoms share the space.", "Our own script averages the atoms' charges, and gives any maximum of the density on a bond between two like atoms of a non-metal or metalloid to those atoms.", "Electrons between the atoms, as in an electride, count as an atom's unless the density has a maximum there.", "The values leave out spin–orbit coupling.", "The remaining notes are on the crystal's structure and ground state.", "r²SCAN can give a metal moments that are too large, or that the real one lacks, and can choose the wrong order.", "r²SCAN's large moments on Mn made several metals' volumes over 5% too large in our tests."], "caution": "The crystal's structure or ground state is in some doubt; see the notes after the results.", "structure": {"cell": {"a": 4.77, "b": 3.106, "c": 9.435, "beta": 97.51}, "sites": [["Hf", "1a", 0, 0, 0], ["Hf", "1c", 0, 0, 0.5], ["Hf", "2m", 0.468, 0, 0.2617], ["Mn", "1e", 0.5, 0.5, 0], ["Mn", "2n", 0.0616, 0.5, 0.7605], ["Ni", "1h", 0.5, 0.5, 0.5]], "relaxed_in": "r²SCAN", "starting_structure": "a calculated one from the Alexandria database"}, "values": {"mean_charges_e": {"Hf": 0.94, "Mn": -0.78, "Ni": -1.43}, "charges_of_unlike_sites_e": {"Hf1": 0.78, "Hf2": 1.07, "Hf3": 0.96, "Mn1": -0.61, "Mn2": -0.87}, "mean_basin_volumes_Å3": {"Hf": 16.5, "Mn": 17.9, "Ni": 18.7}}, "ground_state": {"method": "r²SCAN", "program": "our DFT code", "energy_above_hull_meV_per_atom": 138, "magnetic_order": "antiferromagnetic"}, "notes_on_the_results": {"notes": ["The remaining notes are on the crystal's structure and ground state.", "The crystal's relaxation began in space group Pmmm with 8 atoms in the primitive cell, and didn't keep that symmetry.", "Against the structure on which the magnetic orders were first compared, the lowest one's relaxation strains the crystal by up to 9.9% and shifts atoms by up to 0.28 Å."]}, "run_times": {"this_property": ["Our DFT code, r²SCAN single point with Bader charges (16 atoms, 336 k-points, spin-polarised): 96 s on 16 vCPUs (AMD EPYC)."]}}